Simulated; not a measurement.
{"formula": "CoIr", "space_group": "C2/m", "property": "orbital make-up of the electronic states", "method": {"name": "r²SCAN, with Löwdin's projections of the states", "program": "our DFT code", "known_error": "In our tests on 61 crystals, our DFT code and VASP agreed within 0.05 eV on a centre and 1 point on a share nine times in ten, but another choice of orbitals often changes a share by 10 to 60% of itself, and typically moves a centre by 0.1 eV, or by 0.3 for an early metal's d and 0.7 for a metal's p."}, "notes": ["Our DFT code projects the states on free atoms' orbitals, made orthogonal by Löwdin's method, and our own script averages over energy, so counts and shares are approximate.", "A shell's centre is the mean energy of the middle 80% of its filled states, over all its element's atoms, and its marks are the means around their 10% and 90% points. Its count includes its share of the bonds, so a formally empty shell has one too.", "Energies are from the Fermi level, and states are counted down to −12 eV. A shell may have gaps between its marks, so its centre is a mean and needn't be a level. Weight in a distant band can pull a mark far out, and the centre too.", "Densities of states are of both spins, and are converged to about 5%, except beside narrow peaks and in dips. Those at the Fermi level are averaged over about 0.1 eV, so beside a steep edge they take in its tail.", "The rest of the states lies in shells that aren't named, such as most elements' outer s, or in no orbital, as between the atoms. Most metals' empty p shells aren't projected on, so their neighbours' counts and shares take in part of that weight.", "These states are calculated without spin–orbit coupling, which would split Ir 5d.", "The remaining notes are on the crystal's structure and ground state.", "r²SCAN puts the magnetic metals Cr, Fe and Co too low in energy beside many of their compounds, so one that has been made can seem unstable, most of all where that element is among its competing phases.", "r²SCAN can give a metal moments that are too large, or that the real one lacks, and can choose the wrong order."], "structure": {"cell": {"a": 9.545, "b": 2.675, "c": 4.535, "beta": 117.83}, "sites": [["Co", "4i", 0.1287, 0, 0.2965], ["Ir", "4i", 0.3765, 0, 0.2068]], "relaxed_in": "r²SCAN", "starting_structure": "a calculated one from the Alexandria database"}, "values": {"filled_shells": {"Co 3d": {"electrons_per_atom": 7.6, "centre_eV": -2.74, "lower_mark_eV": -5.1, "upper_mark_eV": -0.6}, "Ir 5d": {"electrons_per_atom": 8.0, "centre_eV": -3.64, "lower_mark_eV": -6.3, "upper_mark_eV": -0.8}}, "states_at_the_fermi_level_per_eV_per_atom": 0.92, "mean_states_per_eV_per_atom_in_ranges_from_the_fermi_level": {"−1.5 to 0 eV": 1.26, "−0.3 to 0 eV": 1.1, "0 to 0.3 eV": 0.76, "0 to 1.5 eV": 0.98}, "shares_at_the_fermi_level_percent": {"Co 3d": 52, "Ir 5d": 41, "the rest": 7}, "states_at_the_fermi_level_per_eV_per_atom_of_its_element": {"Co 3d": 0.96, "Ir 5d": 0.74}}, "ground_state": {"method": "r²SCAN", "program": "our DFT code", "energy_above_hull_meV_per_atom": 11, "magnetic_order": "ferromagnetic"}, "notes_on_the_results": {"notes": ["Within 1.5 eV of the Fermi level the density of states, per eV and atom and averaged over about 0.1 eV, is highest (1.44) at −1.10 eV. Within 1.5 eV of the Fermi level it is lowest (0.68) at +0.30 eV."]}, "run_times": {"this_property": ["Our DFT code, r²SCAN single point with density of states (4 atoms, 1,764 k-points, 10,816-point k-mesh for the density of states, spin-polarised): 63 s on 16 vCPUs (AMD EPYC)."]}}